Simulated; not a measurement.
{"formula": "SrMnPdGe2", "space_group": "I-4m2", "property": "magnetic moments under pressure", "method": {"name": "r²SCAN, from cells of slightly less and more volume with the shape and atoms relaxed, at 0 K", "program": "dft", "known_error": "In our tests of r²SCAN on three strongly magnetic metals, the net moment's fall with pressure was within 12% of the measured one in two of them, but three times too small in YFe₂, and in 29 crystals whose d ln m/d ln V was 1 or more, another meta-GGA found no magnetic order in half, and typically differed by a factor of two in the rest."}, "notes": ["The remaining notes are on the crystal's structure and ground state.", "A non-collinear magnetic order, of which none was calculated, may be lower.", "r²SCAN can give a metal moments that are too large, or that the real one lacks, and can choose the wrong order."], "caution": "The crystal's structure or ground state is in some doubt; see the notes after the results.", "values": {"log_moment_slope_with_log_volume": 0.43, "hydrostatic_bulk_modulus_GPa": 77.8}, "structure": {"cell": {"a": 4.267, "c": 10.881}, "sites": [["Sr", "2a", 0, 0, 0], ["Mn", "2c", 0, 0.5, 0.25], ["Pd", "2d", 0, 0.5, 0.75], ["Ge", "4e", 0, 0, 0.3806]], "relaxed_in": "r²SCAN", "starting_structure": "a calculated one from the Alexandria database"}, "ground_state": {"method": "r²SCAN", "program": "dft", "energy_above_hull_meV_per_atom": 1, "magnetic_order": "antiferromagnetic"}, "notes_on_the_results": {"notes": ["With 2% less and more volume (steps of 0.02 in ln V), and the shape and atoms relaxed, in the same magnetic order, the pressure changes by +1.63 and −1.48 GPa, which is a bulk modulus of 77.8 GPa. Each 1% of volume changes a by 0.36% and c by 0.29%.", "The integral of the spin density's size, which is 0.92 μB per atom, changes by −0.88% when squeezed and by +0.83% when stretched, so d ln m/d ln V is 0.43.", "The remaining notes are on the crystal's structure and ground state.", "In its magnetic order, a distortion strains the crystal by up to 0.3%, which is averaged out in the structure that is given."]}, "run_times": {"this_property": ["r²SCAN relaxation in a fixed cell, 7 runs (10 atoms, 480 k-points, spin-polarised): from 33 s (1 step) to 63 s (4 steps) on 16 vCPUs (AMD EPYC), summing to 5.5 min."]}}